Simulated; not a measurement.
{"formula": "Ba2B2O5", "space_group": "P2_1/c", "property": "band gap under pressure", "method": {"name": "r²SCAN, from cells of slightly less and more volume with the shape and atoms relaxed, at 0 K", "program": "dft", "known_error": "In our tests of r²SCAN on nine mostly stiff crystals without moments, the gap's dE/d ln V was on average 1.0 eV from the measured one and its dE/dP 7 meV per GPa, though a soft crystal's error per GPa can be many times that."}, "notes": ["The remaining notes are on the crystal's structure and ground state.", "The gap in r²SCAN is typically 20 to 30% too narrow, by our tests."], "structure": {"cell": {"a": 10.67, "b": 4.251, "c": 13.24, "beta": 105.13}, "sites": [["Ba", "4e", 0.078, 0.224, 0.4101], ["Ba", "4e", 0.4011, 0.7456, 0.8616], ["B", "4e", 0.2035, 0.1775, 0.185], ["B", "4e", 0.3232, 0.6628, 0.5706], ["O", "4e", 0.0864, 0.216, 0.1154], ["O", "4e", 0.2235, 0.7201, 0.4854], ["O", "4e", 0.2328, 0.2287, 0.7868], ["O", "4e", 0.3086, 0.0178, 0.1578], ["O", "4e", 0.4474, 0.7447, 0.0778]], "relaxed_in": "r²SCAN", "starting_structure": "a calculated one from the Materials Project"}, "values": {"gap_slope_with_pressure_meV_per_GPa": 59.0, "gap_slope_with_log_volume_eV": -3.48, "least_direct_gap_slope_with_log_volume_eV": -3.73, "hydrostatic_bulk_modulus_GPa": 59.1}, "ground_state": {"method": "r²SCAN", "program": "dft", "energy_above_hull_meV_per_atom": 11, "band_gap_eV": 4.39, "magnetic_order": "none"}, "notes_on_the_results": {"notes": ["With 2% less and more volume (steps of 0.02 in ln V), and the shape and atoms relaxed, the pressure changes by +1.21 and −1.15 GPa, which is a bulk modulus of 59.1 GPa. Each 1% of volume changes a by 0.44%, b by 0.13% and c by 0.51%, and the angles too.", "The r²SCAN gap changes by +73 meV when squeezed and by −66 meV when stretched, so dE/d ln V is −3.48 eV and dE/dP is 59.0 meV per GPa.", "The least direct gap changes by +77 meV when squeezed and by −72 meV when stretched, so its dE/d ln V is −3.73 eV and its dE/dP is 63.1 meV per GPa.", "The remaining notes are on the crystal's structure and ground state.", "Another structure of this formula, one from the Materials Project in space group P2_1/c too but with its atoms arranged differently, lies 7 meV per atom below the crystal."]}, "run_times": {"this_property": ["r²SCAN relaxation in a fixed cell, 9 runs (36 atoms, 72 k-points): from 45 s (3 steps) to 1.9 min (6 steps) on 16 vCPUs (Intel Xeon), summing to 11 min.", "r²SCAN single point with band energies, 3 runs (36 atoms, 18 k-points, bands at 50 k-points): 27 to 36 s each on 16 vCPUs (Intel Xeon), summing to 92 s.", "Together these used 3.4 vCPU-hours."]}}